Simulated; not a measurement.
{"formula": "Ni3Sb2Se2", "space_group": "C2/m", "property": "Mössbauer parameters", "of": {"nucleus": "121Sb"}, "method": {"name": "r²SCAN", "program": "dft", "known_error": "In our tests its isomer shifts missed 16 measured ones by 0.5 mm/s on average, and its quadrupole couplings missed 83 measured ones of various elements, three of them Sb's, by 10% in the median."}, "notes": ["The parameters are for atoms at rest. Velocities are for the γ ray of 37.13 keV. The coupling is eQVzz, for the ground level's tabulated quadrupole moment Q of −543 mb (Stone, IAEA, INDC(NDS)-0833, 2021).", "The isomer shift is against InSb, from the density at the nucleus by a straight line that is fitted to the measured shifts of 16 sites. In our tests that line put InSb itself at +0.47 mm/s, and not at zero. How well it ranks similar crystals hasn't been tested.", "Spin–orbit coupling is left out, which can move the gradients at and beside Sb. In our tests it moved some heavy elements' by next to nothing, and Bi's in Bi₂Se₃ by over half."], "caution": "The crystal's structure or ground state is in some doubt; see the notes after the results.", "structure": {"cell": {"a": 11.918, "b": 3.844, "c": 6.373, "beta": 120.89}, "sites": [["Ni", "2a", 0, 0, 0], ["Ni", "4i", 0.261, 0, 0.2288], ["Sb", "4i", 0.3647, 0, 0.6975], ["Se", "4i", 0.1219, 0, 0.7896]], "relaxed_in": "r²SCAN", "starting_structure": "a calculated one from the Alexandria database"}, "values": {"sites": {"Sb": {"isomer_shift_mm_per_s": -0.96, "quadrupole_coupling_mm_per_s": -5.7, "Vzz_1e21_V_per_m2": 13.0, "asymmetry": 0.56, "Vzz_axis": "at 76° to its shortest bond (to Ni)"}}}, "ground_state": {"method": "r²SCAN", "program": "dft", "energy_above_hull_meV_per_atom": 46, "magnetic_order": "none"}, "notes_on_the_results": {"notes": ["By Löwdin's projections, Sb's valence shell holds 1.76 s and 3.33 p electrons, of which the p orbital along the axis of Vzz holds 1.03 electrons, and the two across it 1.15 each on average. These counts move charge from anions to cations, so they compare only between sites with like neighbours, and to about 0.03 electron. In our tests an imbalance of under 0.2 electron followed the gradient poorly. In a few test crystals an s electron was worth about −19 mm/s of shift, and a p electron +1.", "The remaining notes are on the crystal's structure and ground state.", "Learned potentials relaxed some other structures of this formula and put them higher, and DFT didn't calculate them, so one may still be lower."]}, "run_times": {"this_property": ["r²SCAN single point with electric field gradients, 2 runs (7 atoms): 19 s (1,600 k-points) and 32 s (3,240 k-points) on 16 vCPUs (AMD EPYC).", "r²SCAN single point (7 atoms, 784 k-points): 14 s on 16 vCPUs (AMD EPYC).", "Together these used 17 vCPU-minutes."]}}